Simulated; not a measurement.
{"material": "LiCaSi2", "space_group": "Pnma (62)", "method": "Plane-wave PAW DFT in our DFT code, on a perfect, fully ordered crystal, which may really be disordered, or stable only at another pressure or temperature. The main method, r²SCAN, relaxed it at 0 K within its space group, and searched its primitive cell for a lower electronic or magnetic state. Its Fermi surface is in r²SCAN, PBEsol, LAK (the meta-GGA of Lebeda, Aschebrock and Kümmel) and HSE06, all from that structure and any moments, with no further search. Spin–orbit coupling is left out unless it's named. The interpolated bands were cut into sheets at a row of energies, for a thermal mean at 295 K, and Chambers's formula was summed over the electrons' semiclassical orbits on them, without magnetic breakdown. Except in any section on phonons, the scattering isn't calculated. Every state is assumed to have either the same mean free path λ or the same relaxation time, whose size then cancels from the weak-field Hall coefficient.", "definitions": "The Hall tensor R is that of E = (R B) × J, and is negative for electrons. Its mean is a third of its trace. The Hall density is 1/|eR|, from that mean, and counts the carriers only for a single round pocket. ρλ is the resistivity times an equal path, and its mean is that of the mean conductivity. The Hall mobility is the size of the mean R over the mean resistivity, so in an anisotropic metal it mixes directions. It's left out where the anisotropy is extreme, or puts it above the mobility for every choice of axes. The ballistic conductance is per area of the named plane. x lies along a, y in the plane of a and b, and z at right angles to both.", "tests": "Our tests, as shares of a Hall tensor's largest component (or of 0.5e-10 m³/C, if that is more), for assumed scattering: in the main method, finer meshes and sheets moved about 4,000 metals' tensors at 0 K by a median 0.3%, about one in 100 by over 10%, and the worst by 56%. Our own sum over the triangles stands in for the orbits where the usual sheets failed, where ρλ differs over tenfold between directions, or where the tensors at 0 and 295 K lie very far apart. In PBEsol, VASP with BoltzTraP2 repeated 131 cells of up to 8 atoms within a median 2.5% for equal paths and 5% for equal times, though a tenth were over about 20% off, and the worst 73%. The finer settings moved the mean transverse magnetoresistance at 100 T nm by a median 0.3% of itself and up to 20%, where it's over 0.001%. HSE06's k-mesh is twice as coarse as the others', and neither it nor the phonons' meshes were tested.", "lab_check": "Our Hall coefficients missed their lab check, which was fixed beforehand for equal paths. In 15 nonmagnetic compounds at room temperature, two of them silicides and none an aluminide, the main method's differed from the measured ones by a median 59%, with one sign wrong, and 5 of 14 elements' signs were wrong too. For equal times the compounds' differed by 57%, with no sign wrong. With the phonons' own scattering they differed by 39%, with no sign wrong, in the 14 that gave a value. Most of the measurements are of films or were read off figures, and three doubtful ones were left out. Other studies of three of our worst misses, which we looked for only afterwards, differ from those used by up to tenfold and lie nearer to ours, so these figures may overstate our errors up to twofold.", "doubts": ["Some of these results are doubtful; see the notes after them."], "with_the_phonons'_scattering": "Its phonons weren't calculated, so its stability is unchecked too.", "Hall_coefficient_at_295_K_for_assumed_scattering_1e-10_m3_C": {"r²SCAN": {"equal_mean_free_paths": {"field along a": 4.49, "field along b": 7.84, "field along c": 4.6, "mean": 5.64}, "equal_relaxation_times": {"field along a": 5.2, "field along b": 19.9, "field along c": 4.45, "mean": 9.84}}, "PBEsol": {"equal_mean_free_paths": {"field along a": 4.5, "field along b": 8.38, "field along c": 4.96, "mean": 5.95}, "equal_relaxation_times": {"field along a": 5.36, "field along b": 17.5, "field along c": 4.29, "mean": 9.04}}, "LAK": {"equal_mean_free_paths": {"field along a": 4.49, "field along b": 7.59, "field along c": 4.71, "mean": 5.6}, "equal_relaxation_times": {"field along a": 5.24, "field along b": 20.9, "field along c": 4.68, "mean": 10.3}}, "HSE06": {"equal_mean_free_paths": {"field along a": 4.36, "field along b": 9.05, "field along c": 4.93, "mean": 6.11}, "equal_relaxation_times": {"field along a": 5.13, "field along b": 21.9, "field along c": 4.65, "mean": 10.5}}}, "its_mean_for_equal_paths": {"sign": "All 4 methods with a value have it positive, though they share that assumption.", "range_across_methods_1e-10_m3_C": 0.51, "as_percent_of_their_mean_size": 8.8}, "from_that_mean": {"r²SCAN": {"sign": "as of holes", "Hall_density_1e22_per_cm3": 1.11, "Hall_density_per_atom": 0.222, "Hall_mobility_for_each_nm_of_path_cm2_V_s": 2.08}, "PBEsol": {"sign": "as of holes", "Hall_density_1e22_per_cm3": 1.05, "Hall_density_per_atom": 0.211, "Hall_mobility_for_each_nm_of_path_cm2_V_s": 2.25}, "LAK": {"sign": "as of holes", "Hall_density_1e22_per_cm3": 1.11, "Hall_density_per_atom": 0.224, "Hall_mobility_for_each_nm_of_path_cm2_V_s": 2.01}, "HSE06": {"sign": "as of holes", "Hall_density_1e22_per_cm3": 1.02, "Hall_density_per_atom": 0.205, "Hall_mobility_for_each_nm_of_path_cm2_V_s": 2.19}}, "by_band_in_r²SCAN_for_equal_paths": {"about": "The bands near the Fermi level, upwards in energy, but for those with next to no part. Two that a screw axis sticks together on a face of the zone count as one.", "bands": [{"percent_of_the_conductivity": 8.5, "part_of_the_mean_Hall_coefficient_1e-10_m3_C": 3.12}, {"percent_of_the_conductivity": 56.7, "part_of_the_mean_Hall_coefficient_1e-10_m3_C": 2.39}, {"percent_of_the_conductivity": 34.8, "part_of_the_mean_Hall_coefficient_1e-10_m3_C": 0.134}]}, "magnetoresistance": {"about": "The rise of the resistivity in a field, in % and to no finer than 0.001, for equal paths. It depends only on the field times the path. A mean is over fields and currents along x, y and z. These values have no lab check.", "transverse_mean": {"r²SCAN": {"100 T nm": 0.61, "1000 T nm": 23.0}, "PBEsol": {"100 T nm": 0.71, "1000 T nm": 24.0}, "LAK": {"100 T nm": 0.55, "1000 T nm": 23.0}, "HSE06": {"100 T nm": 0.54, "1000 T nm": 22.0}}, "longitudinal_mean": {"r²SCAN": {"100 T nm": 0.22, "1000 T nm": 5.7}, "PBEsol": {"100 T nm": 0.23, "1000 T nm": 5.7}, "LAK": {"100 T nm": 0.19, "1000 T nm": 5.3}, "HSE06": {"100 T nm": 0.17, "1000 T nm": 5.0}}, "in_r²SCAN_at_100_T_nm": {"field along x": {"current along x": 0.28, "current along y": 0.12, "current along z": 0.9}, "field along y": {"current along x": 0.52, "current along y": 0.039, "current along z": 1.1}, "field along z": {"current along x": 0.76, "current along y": 0.24, "current along z": 0.35}}}, "Fermi_surface": {"r²SCAN": {"rho_lambda_1e-16_ohm_m2": {"along a": 37.1, "along b": 16.1, "along c": 46.7, "mean": 27.1}, "mean_speed_1e5_m_s": 4.59, "ballistic_conductance_1e15_S_m2": {"(001)": 0.193, "(100)": 0.212, "(010)": 0.368, "(110)": 0.359, "(101)": 0.204, "(011)": 0.356, "(111)": 0.349}}, "PBEsol": {"rho_lambda_1e-16_ohm_m2": {"along a": 33.9, "along b": 16.4, "along c": 43.7, "mean": 26.5}, "mean_speed_1e5_m_s": 4.41, "ballistic_conductance_1e15_S_m2": {"(001)": 0.205, "(100)": 0.229, "(010)": 0.366, "(110)": 0.36, "(101)": 0.22, "(011)": 0.355, "(111)": 0.351}}, "LAK": {"rho_lambda_1e-16_ohm_m2": {"along a": 39.1, "along b": 16.1, "along c": 48.9, "mean": 27.8}, "mean_speed_1e5_m_s": 4.6, "ballistic_conductance_1e15_S_m2": {"(001)": 0.185, "(100)": 0.202, "(010)": 0.364, "(110)": 0.355, "(101)": 0.193, "(011)": 0.352, "(111)": 0.344}}, "HSE06": {"rho_lambda_1e-16_ohm_m2": {"along a": 37.7, "along b": 16.3, "along c": 50.9, "mean": 27.9}, "mean_speed_1e5_m_s": 5.08, "ballistic_conductance_1e15_S_m2": {"(001)": 0.183, "(100)": 0.208, "(010)": 0.362, "(110)": 0.354, "(101)": 0.195, "(011)": 0.349, "(111)": 0.343}}}, "at_0_K": {"Hall_coefficient_1e-10_m3_C": {"r²SCAN": {"equal_mean_free_paths": {"field along a": 4.85, "field along b": 9.23, "field along c": 6.09, "mean": 6.72}, "equal_relaxation_times": {"field along a": 5.16, "field along b": 19.3, "field along c": 4.45, "mean": 9.64}}}, "largest_change_of_a_component_with_finer_meshes_and_sheets_in_r²SCAN": {"equal_mean_free_paths": {"1e-10_m3_C": 0.033, "percent_of_the_largest_component": 0.4}, "equal_relaxation_times": {"1e-10_m3_C": 0.047, "percent_of_the_largest_component": 0.2}}}, "copper_calculated_likewise": {"Hall_coefficient_at_295_K_1e-10_m3_C": {"with_the_phonons'_scattering": {"r²SCAN": -0.399, "PBEsol": -0.389, "RPBE": -0.477}, "equal_mean_free_paths": {"r²SCAN": -0.357, "PBEsol": -0.358, "LAK": -0.35, "HSE06": -0.375}, "equal_relaxation_times": {"r²SCAN": -0.452, "PBEsol": -0.453, "LAK": -0.444, "HSE06": -0.472}}, "transverse_magnetoresistance_at_100_T_nm_percent": {"r²SCAN": 0.027, "PBEsol": 0.027, "LAK": 0.027, "HSE06": 0.028}}, "structure_in_r²SCAN": {"conventional_cell": {"lengths_A": [7.9524, 3.8021, 10.6347], "angles_deg": [90.0, 90.0, 90.0]}, "primitive_vectors_A": [[7.9524, 0.0, 0.0], [0.0, 3.8021, 0.0], [0.0, 0.0, 10.6347]], "fractional_sites": [["Li", 0.0006, 0.25, 0.1121], ["Li", 0.4994, 0.75, 0.6121], ["Li", 0.9994, 0.75, 0.8879], ["Li", 0.5006, 0.25, 0.3879], ["Ca", 0.3676, 0.25, 0.8644], ["Ca", 0.1324, 0.75, 0.3644], ["Ca", 0.6324, 0.75, 0.1356], ["Ca", 0.8676, 0.25, 0.6356], ["Si", 0.2695, 0.25, 0.5688], ["Si", 0.2305, 0.75, 0.0688], ["Si", 0.7305, 0.75, 0.4312], ["Si", 0.7695, 0.25, 0.9312], ["Si", 0.3318, 0.25, 0.1737], ["Si", 0.1682, 0.75, 0.6737], ["Si", 0.6682, 0.75, 0.8263], ["Si", 0.8318, 0.25, 0.3263]]}, "notes_on_the_results": {"doubts": ["In r²SCAN its ρλ differs 2.9-fold between directions, so a polycrystal's Hall coefficient can lie far from this mean."]}, "run_times": ["r²SCAN relaxation of the crystal, with a search for lower electronic states, in our DFT code (16 atoms): 127 s on 32 vCPUs (AMD EPYC).", "r²SCAN Fermi sheets at 295 K, with their orbits in a magnetic field, in our DFT code (16 atoms): 80 s on 16 vCPUs (Intel Xeon).", "r²SCAN Fermi sheets at 0 K, with their orbits in a magnetic field, in our DFT code, 2 runs (16 atoms): 20 to 47 s each on 16 vCPUs (AMD EPYC).", "PBEsol Fermi sheets at 295 K, with their orbits in a magnetic field, in our DFT code (16 atoms): 83 s on 16 vCPUs (Intel Xeon).", "LAK Fermi sheets at 295 K, with their orbits in a magnetic field, in our DFT code (16 atoms): 38 s on 16 vCPUs (AMD EPYC).", "HSE06 Fermi sheets at 295 K, with their orbits in a magnetic field, in our DFT code (16 atoms): 50 s on 16 vCPUs (AMD EPYC)."]}